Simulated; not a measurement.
{"material": "amorphous Zr₀.₇Mg₀.₃O₁.₇ on InGaAs₂", "family": "amorphous insulators on silicon, germanium and other cubic channels", "design": {"channel": "InGaAs2", "host": "Zr", "guest": "Mg", "share": 0.3, "nitrogen": 0}, "what": "one cell of amorphous Zr₀.₇Mg₀.₃O₁.₇", "formula": "Mg12Zr28O68", "method": "Quenched from the melt with the learned potential PET-MAD, which also gave the vibrations, and relaxed with its cell in r²SCAN (our DFT code). The gap with vibrations is from one snapshot, so its difference from the gap at rest is noisy. A gap is at Γ. It passes over one filled level for every 20 anions, and up to as many empty ones that are spread over fewer than ten atoms. The optical permittivity is from r²SCAN in VASP.", "check_against_measurements": {"summary": "This method failed its check, against internal photoemission from one group on 12 channels and photoemission from seven groups on silicon. Between channels, a change in the insulator's conduction edge over the channel's valence edge was 0.68 eV off (root mean square), where 0.5 was allowed and predicting no change gives 0.70. A change of insulator was 0.69 eV off for electrons, against 0.64, and 0.87 for holes, against 0.92. Without silica, both were about twice as far off as predicting no change. Against internal photoemission, the conduction edges of insulators other than silica lay 0.5 eV too low on silicon, on average, and 0.5 eV too high on germanium. Barriers for holes were 0.7 eV too high on average, and Al₂O₃'s and HfO₂'s on silicon 0.9 to 2.3 eV too high. Nine of the alloy channels weren't compared, SiGe among them. The channel's gap, which the barrier for electrons subtracts, is unchecked, as are the density, the permittivity and the bonds.", "properties": {}}, "caveats": ["By our own rule, a cell is partly crystallised if its cations' strongest Bragg peak is over half a perfect crystal's. Glassy ones have 0.15 to 0.4 of it, and some lie between.", "The hybrid's gaps of these glasses can miss those of real films by about 2 eV either way. Silica's is 9.9 eV against a measured 8.9 (Afanas'ev and Stesmans, 2000)."], "quench_ps": 13.8, "partly_crystallised": false, "density_g_cm3": 4.618, "optical_permittivity_zz": 3.996, "gap_ev": {"r2scan": 4.175, "hse06": 5.256, "dielectric_dependent_pbe0": 6.026, "dielectric_dependent_pbe0_with_vibrations": 5.757}, "cations": {"Mg": {"anions_around": 4.917, "median_bond_angstrom": 2.047}, "Zr": {"anions_around": 6.143, "median_bond_angstrom": 2.118}}, "largest_force_left_ev_angstrom": 0.043, "structure_from_learned_potential": {"lattice_angstrom": [[11.266, 0.0, 0.0], [0.0, 11.266, 0.0], [0.0, 0.0, 11.266]], "sites_fractional": [["O", 0.1876, 0.6046, 0.4967], ["Mg", 0.9311, 0.5914, 0.719], ["O", 0.5808, 0.0274, 0.8004], ["O", 0.3002, 0.3429, 0.4842], ["Zr", 0.6925, 0.6531, 0.8917], ["Mg", 0.7833, 0.8791, 0.0513], ["O", 0.7102, 0.8122, 0.2981], ["O", 0.2256, 0.1436, 0.4073], ["Mg", 0.2169, 0.959, 0.8472], ["O", 0.7964, 0.714, 0.725], ["O", 0.8837, 0.176, 0.5966], ["Zr", 0.6415, 0.5334, 0.4594], ["Zr", 0.9984, 0.3218, 0.6891], ["O", 0.1783, 0.7394, 0.1377], ["O", 0.1458, 0.9471, 0.5325], ["O", 0.7746, 0.3919, 0.4456], ["Zr", 0.0785, 0.8878, 0.1178], ["Zr", 0.526, 0.8445, 0.2238], ["O", 0.6941, 0.0543, 0.3668], ["O", 0.3601, 0.8541, 0.9029], ["O", 0.8535, 0.2993, 0.7837], ["O", 0.1919, 0.7144, 0.7571], ["O", 0.0373, 0.35, 0.3289], ["O", 0.6152, 0.5056, 0.7941], ["O", 0.987, 0.7438, 0.6227], ["Zr", 0.0856, 0.1736, 0.2823], ["Zr", 0.3624, 0.2845, 0.3189], ["O", 0.072, 0.5065, 0.0421], ["O", 0.0181, 0.6139, 0.3163], ["O", 0.5247, 0.4304, 0.546], ["O", 0.4899, 0.3734, 0.2063], ["O", 0.8346, 0.9656, 0.7065], ["O", 0.9371, 0.8223, 0.2348], ["Zr", 0.7794, 0.2083, 0.4302], ["Zr", 0.8223, 0.1813, 0.0774], ["Zr", 0.6968, 0.412, 0.1684], ["O", 0.8219, 0.6296, 0.4376], ["O", 0.9987, 0.2099, 0.1294], ["O", 0.4186, 0.2486, 0.6621], ["O", 0.233, 0.7957, 0.387], ["Zr", 0.753, 0.1404, 0.7401], ["O", 0.4333, 0.1108, 0.9964], ["Zr", 0.3765, 0.71, 0.783], ["Zr", 0.9285, 0.8359, 0.8203], ["O", 0.8014, 0.6865, 0.0696], ["O", 0.4686, 0.6161, 0.419], ["O", 0.8286, 0.0189, 0.1484], ["O", 0.1309, 0.9983, 0.2542], ["Zr", 0.9405, 0.4763, 0.4092], ["Mg", 0.5045, 0.7701, 0.5181], ["O", 0.2588, 0.2196, 0.19], ["Zr", 0.5546, 0.0406, 0.4871], ["Zr", 0.8372, 0.9557, 0.3156], ["Mg", 0.4639, 0.5515, 0.2439], ["O", 0.2993, 0.5061, 0.3039], ["O", 0.8263, 0.5291, 0.8549], ["Zr", 0.7964, 0.7722, 0.5564], ["Zr", 0.1685, 0.767, 0.5829], ["O", 0.3147, 0.6136, 0.9327], ["Zr", 0.9945, 0.0185, 0.6029], ["O", 0.6377, 0.8931, 0.5737], ["O", 0.6515, 0.2757, 0.0386], ["Zr", 0.2792, 0.1662, 0.5894], ["Zr", 0.7205, 0.3803, 0.893], ["O", 0.3702, 0.9473, 0.2059], ["O", 0.6225, 0.265, 0.7824], ["O", 0.8913, 0.9119, 0.4832], ["Zr", 0.1473, 0.5659, 0.8926], ["Mg", 0.9111, 0.5606, 0.0027], ["O", 0.4422, 0.7032, 0.1652], ["O", 0.6402, 0.67, 0.5633], ["Mg", 0.4764, 0.2815, 0.0503], ["O", 0.7526, 0.8336, 0.8916], ["O", 0.66, 0.1631, 0.566], ["O", 0.6059, 0.8999, 0.0802], ["Zr", 0.8294, 0.6761, 0.2474], ["Mg", 0.5083, 0.9472, 0.9496], ["Zr", 0.4513, 0.1575, 0.82], ["Mg", 0.6568, 0.8783, 0.7497], ["Mg", 0.2995, 0.0699, 0.1018], ["Zr", 0.4861, 0.4079, 0.7289], ["O", 0.2986, 0.0852, 0.7619], ["O", 0.3774, 0.0253, 0.538], ["O", 0.8483, 0.3741, 0.0383], ["O", 0.0607, 0.9495, 0.7582], ["Mg", 0.3267, 0.749, 0.0451], ["O", 0.6448, 0.5556, 0.2759], ["O", 0.3584, 0.7701, 0.613], ["Zr", 0.2922, 0.965, 0.3762], ["O", 0.1033, 0.1834, 0.6373], ["O", 0.9566, 0.8825, 0.9894], ["O", 0.5539, 0.7438, 0.8144], ["O", 0.1817, 0.9821, 0.0136], ["Mg", 0.9953, 0.3881, 0.1464], ["O", 0.7986, 0.121, 0.9134], ["O", 0.9318, 0.1159, 0.3714], ["O", 0.6523, 0.5123, 0.0173], ["O", 0.9611, 0.4635, 0.589], ["Zr", 0.1883, 0.6469, 0.2996], ["O", 0.364, 0.5348, 0.6916], ["O", 0.86, 0.492, 0.2268], ["Zr", 0.3455, 0.5152, 0.5067], ["O", 0.428, 0.3299, 0.8874], ["O", 0.4772, 0.8909, 0.3942], ["O", 0.7604, 0.2576, 0.2468], ["O", 0.0975, 0.4326, 0.7856], ["O", 0.9986, 0.6689, 0.8727], ["O", 0.4677, 0.1576, 0.3658]]}, "structure_after_r2scan": {"lattice_angstrom": [[11.061, 0.141, 0.069], [0.141, 11.395, 0.182], [0.069, 0.182, 11.228]], "sites_fractional": [["O", 0.1835, 0.6127, 0.4997], ["Mg", 0.933, 0.5804, 0.7173], ["O", 0.5851, 0.0266, 0.7949], ["O", 0.292, 0.3497, 0.4814], ["Zr", 0.6945, 0.6545, 0.8983], ["Mg", 0.7855, 0.9371, 0.0168], ["O", 0.7105, 0.8115, 0.2993], ["O", 0.2335, 0.1548, 0.3914], ["Mg", 0.2116, 0.9657, 0.845], ["O", 0.7912, 0.7133, 0.7259], ["O", 0.8753, 0.1826, 0.6058], ["Zr", 0.6378, 0.5336, 0.4564], ["Zr", 0.9927, 0.3138, 0.6973], ["O", 0.1731, 0.7545, 0.1398], ["O", 0.1386, 0.952, 0.5172], ["O", 0.7649, 0.3848, 0.4405], ["Zr", 0.0661, 0.904, 0.1153], ["Zr", 0.5283, 0.855, 0.2189], ["O", 0.6923, 0.0516, 0.3661], ["O", 0.348, 0.8521, 0.8987], ["O", 0.8557, 0.2815, 0.8086], ["O", 0.191, 0.7085, 0.7583], ["O", 0.0426, 0.3454, 0.3357], ["O", 0.5996, 0.5116, 0.8034], ["O", 0.9842, 0.7315, 0.6204], ["Zr", 0.0725, 0.1689, 0.2979], ["Zr", 0.3727, 0.2933, 0.318], ["O", 0.0818, 0.4998, 0.0383], ["O", 0.0169, 0.6032, 0.3116], ["O", 0.5191, 0.435, 0.5496], ["O", 0.5052, 0.3871, 0.2194], ["O", 0.8386, 0.9691, 0.7112], ["O", 0.9407, 0.8139, 0.2404], ["Zr", 0.7687, 0.204, 0.4378], ["Zr", 0.8307, 0.1907, 0.0826], ["Zr", 0.6942, 0.4125, 0.1741], ["O", 0.8194, 0.6208, 0.4357], ["O", 0.0114, 0.2173, 0.1363], ["O", 0.4115, 0.2573, 0.6632], ["O", 0.2328, 0.7988, 0.3886], ["Zr", 0.7501, 0.1357, 0.7531], ["O", 0.4344, 0.0978, 0.9867], ["Zr", 0.3785, 0.7099, 0.7844], ["Zr", 0.9356, 0.8226, 0.8124], ["O", 0.8085, 0.667, 0.0645], ["O", 0.4657, 0.6191, 0.4166], ["O", 0.8735, 0.0212, 0.1526], ["O", 0.134, 0.0054, 0.2533], ["Zr", 0.9375, 0.4695, 0.4099], ["Mg", 0.503, 0.767, 0.5143], ["O", 0.3166, 0.2315, 0.1662], ["Zr", 0.5531, 0.0335, 0.4908], ["Zr", 0.8348, 0.9454, 0.3158], ["Mg", 0.4661, 0.565, 0.2404], ["O", 0.298, 0.5182, 0.3006], ["O", 0.8218, 0.521, 0.8496], ["Zr", 0.7946, 0.759, 0.5519], ["Zr", 0.1659, 0.7732, 0.5851], ["O", 0.3201, 0.6112, 0.9352], ["Zr", 0.9861, 0.0214, 0.5933], ["O", 0.6394, 0.8831, 0.5732], ["O", 0.6498, 0.2776, 0.0435], ["Zr", 0.28, 0.1755, 0.5826], ["Zr", 0.7112, 0.3835, 0.8963], ["O", 0.3731, 0.9585, 0.207], ["O", 0.6216, 0.2682, 0.784], ["O", 0.8866, 0.9043, 0.4843], ["Zr", 0.1562, 0.557, 0.8845], ["Mg", 0.9163, 0.545, 0.9933], ["O", 0.4474, 0.7175, 0.1577], ["O", 0.6366, 0.6617, 0.5662], ["Mg", 0.4638, 0.2706, 0.0574], ["O", 0.7593, 0.8283, 0.8936], ["O", 0.6574, 0.1476, 0.5756], ["O", 0.6135, 0.917, 0.0778], ["Zr", 0.8302, 0.6703, 0.2384], ["Mg", 0.5061, 0.9338, 0.9394], ["Zr", 0.4486, 0.1572, 0.8185], ["Mg", 0.665, 0.8765, 0.7477], ["Mg", 0.2981, 0.0751, 0.0973], ["Zr", 0.4781, 0.4098, 0.7342], ["O", 0.2965, 0.0892, 0.757], ["O", 0.372, 0.029, 0.5336], ["O", 0.8514, 0.3728, 0.0409], ["O", 0.07, 0.9309, 0.7382], ["Mg", 0.3198, 0.7468, 0.0421], ["O", 0.6491, 0.5663, 0.2715], ["O", 0.3584, 0.7749, 0.615], ["Zr", 0.2876, 0.9654, 0.3751], ["O", 0.0999, 0.1824, 0.6294], ["O", 0.9638, 0.8821, 0.9744], ["O", 0.5524, 0.757, 0.8306], ["O", 0.174, 0.9976, 0.0108], ["Mg", 0.0059, 0.3901, 0.1534], ["O", 0.789, 0.0976, 0.9349], ["O", 0.9309, 0.1087, 0.3951], ["O", 0.6491, 0.511, 0.0218], ["O", 0.9461, 0.4517, 0.5927], ["Zr", 0.183, 0.6569, 0.2997], ["O", 0.3523, 0.5355, 0.6939], ["O", 0.8611, 0.483, 0.2323], ["Zr", 0.3401, 0.5162, 0.5062], ["O", 0.4203, 0.3251, 0.8905], ["O", 0.4776, 0.8931, 0.3936], ["O", 0.766, 0.2483, 0.2472], ["O", 0.0919, 0.4293, 0.7822], ["O", 0.9976, 0.6554, 0.8687], ["O", 0.4861, 0.1807, 0.3877]]}, "run_times": ["r²SCAN and HSE06 on the channel's crystal in our DFT code (8 atoms): 279 s on 16 vCPUs (AMD EPYC).", "melt, quench and vibrations of the glass with PET-MAD, 6 runs (108 atoms): 1,157 to 1,258 s each on 4 vCPUs (Intel Xeon).", "r²SCAN relaxation of the glass in our DFT code, 6 runs (108 atoms): 94 to 515 s each on 16 vCPUs (AMD EPYC, Intel Xeon).", "levels of the glass in our DFT code, once with HSE06 and twice with dielectric-dependent PBE0, 6 runs (108 atoms): 250 to 481 s each on 16 vCPUs (AMD EPYC).", "melt and quench of the insulator on the channel with PET-MAD, 10 runs (243 atoms): 586 to 1,120 s each on 16 vCPUs (Intel Xeon).", "r²SCAN relaxation of the stack in our DFT code, 10 runs (243 atoms): 229 to 443 s each on 16 vCPUs (AMD EPYC, Intel Xeon)."]}